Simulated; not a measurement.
{"material": "amorphous Tb₀.₉Sc₀.₁O₁.₅ on 4H-SiC", "family": "amorphous insulators on GaN and silicon carbide", "design": {"channel": "4H-SiC", "host": "Tb", "guest": "Sc", "share": 0.1, "nitrogen": 0}, "what": "one cell of amorphous Tb₀.₉Sc₀.₁O₁.₅", "formula": "Sc4Tb36O60", "method": "Quenched from the melt with the learned potential PET-MAD, which also gave the vibrations, and relaxed with its cell in r²SCAN (our DFT code). The gap with vibrations is from one snapshot, so its difference from the gap at rest is noisy. A gap is at Γ. It passes over one filled level for every 20 anions, and up to as many empty ones that are spread over fewer than ten atoms. The optical permittivity is from r²SCAN in VASP.", "check_against_measurements": {"summary": "Barriers for holes were compared with 18 photoemission values from three groups, mostly of simple oxides on GaN. A change of insulator within one group's values was 0.63 eV off, against 1.03 eV for predicting no change, but among the metal oxides alone it was hardly better than predicting no change. Barriers for electrons failed the same check (1.6 eV off, no better than no change), and oxynitrides, the interface's own dipole and the other properties are unchecked.", "properties": {"barrier for holes": {"bar": "missed, with an error in a change of 0.63 eV, where 0.5 was allowed and predicting no change gives 1.03", "least_change_taken_as_resolved": "0.65 eV"}}, "failed": {"barrier for electrons": "an error in a change of 1.63 eV, against a bar of 0.50 and 1.60 for predicting no change"}}, "known_limit": "Against 12 measured cases on GaN and SiC, ten of this method's conduction edges were within about 0.8 eV, as often high as low. MgO's was about 3 eV too low, and that of an oxide of Al and Ti 1.5 eV too high. So a change in the barrier for electrons between insulators was no better than predicting none. Where our DFT code holds a lanthanide's 4f shell in the core, it uses pslibrary's PAW files with an added f projector. That projector was set by agreement with VASP, so a repeat in VASP isn't wholly independent.", "caveats": ["The learned potential treated Tb as Y. DFT has Tb with its 4f shell in the core, so the edges leave out any 4f levels.", "By our own rule, a cell is partly crystallised if its cations' strongest Bragg peak is over half a perfect crystal's. Glassy ones have 0.15 to 0.4 of it, and some lie between.", "The hybrid's gaps of these glasses can miss those of real films by about 2 eV either way. Silica's is 9.9 eV against a measured 8.9 (Afanas'ev and Stesmans, 2000), and MgO's barriers on GaN are 2.3 eV for holes and 0.1 for electrons, against a measured 1.2 and 2.8 (Supardan and colleagues, 2019)."], "quench_ps": 13.8, "partly_crystallised": false, "density_g_cm3": 7.614, "optical_permittivity_zz": 3.976, "gap_ev": {"r2scan": 3.918, "hse06": 4.879, "dielectric_dependent_pbe0": 5.626, "dielectric_dependent_pbe0_with_vibrations": 5.335}, "cations": {"Sc": {"anions_around": 5.75, "median_bond_angstrom": 2.082}, "Tb": {"anions_around": 6.111, "median_bond_angstrom": 2.306}}, "largest_force_left_ev_angstrom": 0.054, "structure_from_learned_potential": {"lattice_angstrom": [[11.469, 0.0, 0.0], [0.0, 11.469, 0.0], [0.0, 0.0, 11.469]], "sites_fractional": [["Sc", 0.8765, 0.895, 0.0426], ["Tb", 0.6781, 0.0656, 0.4883], ["Sc", 0.695, 0.6828, 0.038], ["Tb", 0.913, 0.1831, 0.1806], ["Tb", 0.1679, 0.3821, 0.5392], ["O", 0.2606, 0.2058, 0.9286], ["O", 0.1839, 0.5112, 0.9789], ["Tb", 0.2007, 0.1329, 0.3005], ["O", 0.9613, 0.3593, 0.108], ["O", 0.8388, 0.875, 0.8653], ["O", 0.419, 0.5366, 0.1432], ["O", 0.008, 0.6696, 0.7113], ["O", 0.2951, 0.0087, 0.1779], ["Tb", 0.9139, 0.284, 0.7063], ["O", 0.1491, 0.4734, 0.2146], ["O", 0.7983, 0.4026, 0.6098], ["O", 0.8742, 0.712, 0.0368], ["O", 0.7027, 0.5318, 0.9301], ["Tb", 0.8691, 0.6898, 0.8319], ["O", 0.0195, 0.437, 0.6589], ["Tb", 0.8973, 0.5633, 0.5669], ["O", 0.7622, 0.9083, 0.5867], ["Sc", 0.9981, 0.4199, 0.2903], ["O", 0.5474, 0.0539, 0.3391], ["Tb", 0.1347, 0.6583, 0.385], ["O", 0.8878, 0.8858, 0.2205], ["Tb", 0.8207, 0.7197, 0.2905], ["Tb", 0.6467, 0.7553, 0.5425], ["O", 0.6053, 0.0245, 0.8167], ["O", 0.5158, 0.9703, 0.5504], ["O", 0.9546, 0.7311, 0.4361], ["O", 0.6925, 0.8453, 0.3704], ["O", 0.2544, 0.9574, 0.7367], ["Tb", 0.1731, 0.0556, 0.5848], ["O", 0.8945, 0.5506, 0.2259], ["Tb", 0.6559, 0.1474, 0.9631], ["Tb", 0.6339, 0.4243, 0.5203], ["Tb", 0.0271, 0.5923, 0.0884], ["O", 0.291, 0.2774, 0.4177], ["O", 0.0234, 0.2759, 0.8806], ["Tb", 0.1486, 0.8007, 0.6984], ["O", 0.5421, 0.0434, 0.0814], ["O", 0.8169, 0.0811, 0.3509], ["O", 0.2607, 0.4179, 0.6972], ["O", 0.5342, 0.7003, 0.9561], ["Tb", 0.5799, 0.6032, 0.7842], ["Tb", 0.7838, 0.0032, 0.7454], ["Tb", 0.6939, 0.9815, 0.2253], ["O", 0.0598, 0.0444, 0.4136], ["O", 0.7455, 0.6552, 0.6903], ["Tb", 0.1173, 0.5181, 0.7937], ["O", 0.9565, 0.5323, 0.9098], ["O", 0.8438, 0.3243, 0.3339], ["Tb", 0.4291, 0.169, 0.4918], ["O", 0.2791, 0.5314, 0.4399], ["O", 0.3744, 0.1613, 0.6711], ["O", 0.7895, 0.2263, 0.8495], ["O", 0.1208, 0.7219, 0.2008], ["O", 0.4465, 0.4825, 0.8754], ["Tb", 0.099, 0.1038, 0.9145], ["Tb", 0.4499, 0.9545, 0.721], ["Tb", 0.4868, 0.8616, 0.0548], ["O", 0.7358, 0.5888, 0.4395], ["O", 0.3004, 0.0306, 0.4383], ["O", 0.8356, 0.1331, 0.6041], ["O", 0.6843, 0.8471, 0.0868], ["Tb", 0.936, 0.1963, 0.4515], ["Tb", 0.8462, 0.3831, 0.9567], ["Tb", 0.3368, 0.6269, 0.9561], ["Tb", 0.3662, 0.63, 0.5881], ["O", 0.5145, 0.5096, 0.6321], ["O", 0.0371, 0.4989, 0.4404], ["O", 0.0853, 0.1436, 0.1013], ["O", 0.7056, 0.3358, 0.0915], ["O", 0.5006, 0.7585, 0.6893], ["O", 0.2592, 0.6567, 0.7739], ["O", 0.0465, 0.9302, 0.9858], ["O", 0.0273, 0.9383, 0.6314], ["O", 0.6611, 0.6159, 0.1909], ["Tb", 0.3816, 0.1455, 0.0691], ["Tb", 0.9278, 0.9155, 0.4688], ["Sc", 0.509, 0.6347, 0.2796], ["Tb", 0.3334, 0.4238, 0.2878], ["O", 0.8022, 0.0709, 0.0748], ["O", 0.2218, 0.7556, 0.529], ["O", 0.0576, 0.2567, 0.3138], ["O", 0.3004, 0.2732, 0.1737], ["O", 0.4985, 0.2622, 0.9592], ["O", 0.6002, 0.2378, 0.5161], ["Tb", 0.3735, 0.3052, 0.7977], ["Tb", 0.4355, 0.9035, 0.3803], ["O", 0.4566, 0.793, 0.2229], ["Tb", 0.149, 0.3344, 0.0595], ["Tb", 0.176, 0.8767, 0.1116], ["Tb", 0.7253, 0.4418, 0.2549], ["Tb", 0.545, 0.4365, 0.0272], ["O", 0.5416, 0.451, 0.3336], ["O", 0.0726, 0.2176, 0.5936], ["O", 0.4799, 0.7105, 0.4421], ["O", 0.3084, 0.8117, 0.9983]]}, "structure_after_r2scan": {"lattice_angstrom": [[11.53, 0.157, 0.471], [0.157, 10.958, -0.122], [0.471, -0.122, 11.866]], "sites_fractional": [["Sc", 0.8687, 0.8961, 0.0216], ["Tb", 0.6915, 0.0438, 0.488], ["Sc", 0.6828, 0.6805, 0.0634], ["Tb", 0.9371, 0.1286, 0.175], ["Tb", 0.1756, 0.3943, 0.5289], ["O", 0.2602, 0.2166, 0.8982], ["O", 0.1895, 0.5298, 0.9678], ["Tb", 0.2096, 0.1249, 0.3108], ["O", 0.9365, 0.3255, 0.107], ["O", 0.8189, 0.8677, 0.8625], ["O", 0.4306, 0.5064, 0.1812], ["O", 0.0029, 0.6712, 0.7184], ["O", 0.2929, 0.9965, 0.1786], ["Tb", 0.9428, 0.258, 0.6952], ["O", 0.1208, 0.468, 0.1781], ["O", 0.8429, 0.3703, 0.5783], ["O", 0.8588, 0.7137, 0.0376], ["O", 0.7096, 0.5352, 0.932], ["Tb", 0.8556, 0.6698, 0.8446], ["O", 0.0302, 0.4365, 0.6583], ["Tb", 0.911, 0.5664, 0.5691], ["O", 0.7735, 0.8902, 0.5956], ["Sc", 0.9847, 0.4229, 0.2835], ["O", 0.5469, 0.0707, 0.3558], ["Tb", 0.139, 0.7003, 0.3899], ["O", 0.9533, 0.9239, 0.1613], ["Tb", 0.8126, 0.7191, 0.3198], ["Tb", 0.6444, 0.749, 0.5685], ["O", 0.595, 0.0329, 0.8148], ["O", 0.5345, 0.9394, 0.5668], ["O", 0.9543, 0.7427, 0.4391], ["O", 0.6765, 0.8634, 0.3683], ["O", 0.2506, 0.9742, 0.7567], ["Tb", 0.2017, 0.053, 0.5888], ["O", 0.8891, 0.5567, 0.2173], ["Tb", 0.6435, 0.1483, 0.9649], ["Tb", 0.6711, 0.4102, 0.5138], ["Tb", 0.027, 0.6143, 0.0868], ["O", 0.2924, 0.2892, 0.394], ["O", 0.0293, 0.2769, 0.8663], ["Tb", 0.1203, 0.8236, 0.7493], ["O", 0.526, 0.0525, 0.0917], ["O", 0.8108, 0.0951, 0.3311], ["O", 0.2797, 0.4311, 0.6747], ["O", 0.5196, 0.6799, 0.992], ["Tb", 0.5884, 0.5936, 0.7949], ["Tb", 0.7827, 0.0107, 0.7492], ["Tb", 0.6746, 0.0099, 0.2194], ["O", 0.0617, 0.0328, 0.4106], ["O", 0.7528, 0.6338, 0.6954], ["Tb", 0.1182, 0.5151, 0.793], ["O", 0.9634, 0.5224, 0.921], ["O", 0.8305, 0.3557, 0.3547], ["Tb", 0.443, 0.1971, 0.4711], ["O", 0.2859, 0.5615, 0.4338], ["O", 0.3691, 0.1577, 0.6472], ["O", 0.7958, 0.2071, 0.8355], ["O", 0.1282, 0.7308, 0.206], ["O", 0.4395, 0.4865, 0.8662], ["Tb", 0.1112, 0.085, 0.8717], ["Tb", 0.4492, 0.9578, 0.7322], ["Tb", 0.458, 0.8587, 0.0975], ["O", 0.7515, 0.6071, 0.4596], ["O", 0.3206, 0.036, 0.4383], ["O", 0.8525, 0.1061, 0.5837], ["O", 0.6701, 0.8526, 0.1037], ["Tb", 0.9268, 0.2097, 0.4412], ["Tb", 0.8498, 0.3624, 0.9538], ["Tb", 0.3307, 0.6556, 0.9231], ["Tb", 0.3787, 0.6053, 0.6083], ["O", 0.5377, 0.5009, 0.6377], ["O", 0.0552, 0.5059, 0.4209], ["O", 0.1104, 0.1095, 0.0615], ["O", 0.6795, 0.3301, 0.0694], ["O", 0.4913, 0.747, 0.7231], ["O", 0.2483, 0.6709, 0.7625], ["O", 0.0536, 0.8863, 0.9352], ["O", 0.0181, 0.0141, 0.7129], ["O", 0.6569, 0.6144, 0.2168], ["Tb", 0.3539, 0.1341, 0.0432], ["Tb", 0.9667, 0.9212, 0.5318], ["Sc", 0.4998, 0.6039, 0.3141], ["Tb", 0.2796, 0.4326, 0.2643], ["O", 0.7938, 0.0751, 0.0674], ["O", 0.1494, 0.8398, 0.5544], ["O", 0.0513, 0.2471, 0.292], ["O", 0.2778, 0.2704, 0.1523], ["O", 0.4842, 0.2611, 0.9469], ["O", 0.6113, 0.2246, 0.5377], ["Tb", 0.3869, 0.3055, 0.7815], ["Tb", 0.4611, 0.8923, 0.4018], ["O", 0.4399, 0.7705, 0.2566], ["Tb", 0.1304, 0.3265, 0.0359], ["Tb", 0.1469, 0.8997, 0.1026], ["Tb", 0.7231, 0.4226, 0.2316], ["Tb", 0.5249, 0.4414, 0.024], ["O", 0.5729, 0.4332, 0.359], ["O", 0.0916, 0.2178, 0.5616], ["O", 0.4878, 0.6994, 0.471], ["O", 0.3115, 0.8455, 0.9872]]}, "run_times": ["r²SCAN and HSE06 on the channel's crystal in our DFT code (8 atoms): 8 s on 16 vCPUs (Intel Xeon).", "melt, quench and vibrations of the glass with PET-MAD, 6 runs (100 atoms): 1,042 to 1,573 s each on 4 vCPUs (AMD EPYC, Intel Xeon).", "r²SCAN relaxation of the glass in our DFT code, 6 runs (100 atoms): 205 to 774 s each on 16 vCPUs (Intel Xeon).", "levels of the glass in our DFT code, once with HSE06 and twice with dielectric-dependent PBE0, 6 runs (100 atoms): 378 to 716 s each on 16 vCPUs (Intel Xeon).", "melt and quench of the insulator on the channel with PET-MAD, 10 runs (275 atoms): 1,045 to 3,206 s each on 16 vCPUs (AMD EPYC, Intel Xeon).", "r²SCAN relaxation of the stack in our DFT code, 10 runs (371 atoms): 360 to 822 s each on 16 vCPUs (Intel Xeon)."]}